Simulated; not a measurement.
{"formula": "Sc2Al", "space_group": "I4/mmm", "property": "orbital make-up of the electronic states", "method": {"name": "r²SCAN, with Löwdin's projections of the states", "program": "our DFT code", "known_error": "In our tests on 61 crystals, our DFT code and VASP agreed within 0.05 eV on a centre and 1 point on a share nine times in ten, but another choice of orbitals often changes a share by 10 to 60% of itself, and typically moves a centre by 0.1 eV, or by 0.3 for an early metal's d and 0.7 for a metal's p."}, "notes": ["Our DFT code projects the states on free atoms' orbitals, made orthogonal by Löwdin's method, and our own script averages over energy, so counts and shares are approximate.", "A shell's centre is the mean energy of the middle 80% of its filled states, over all its element's atoms, and its marks are the means around their 10% and 90% points. Its count includes its share of the bonds, so a formally empty shell has one too.", "Energies are from the Fermi level, and states are counted down to −17 eV. A shell may have gaps between its marks, so its centre is a mean and needn't be a level. Weight in a distant band can pull a mark far out, and the centre too.", "Densities of states are of both spins, and are converged to about 5%, except beside narrow peaks and in dips. Those at the Fermi level are averaged over about 0.1 eV, so beside a steep edge they take in its tail.", "The rest of the states lies in shells that aren't named, such as most elements' outer s, or in no orbital, as between the atoms. Most metals' empty p shells aren't projected on, so their neighbours' counts and shares take in part of that weight.", "The d shell of Sc is wide enough to take in part of the neighbours' states, so its weight in the filled states and at the Fermi level can be too high."], "caution": "The crystal's structure or ground state is in some doubt; see the notes after the results.", "values": {"filled_shells": {"Sc 3d": {"electrons_per_atom": 1.9, "centre_eV": -1.11, "lower_mark_eV": -3.3, "upper_mark_eV": -0.1}, "Al 3p": {"electrons_per_atom": 2.5, "centre_eV": -2.33, "lower_mark_eV": -5.4, "upper_mark_eV": -0.7}}, "states_at_the_fermi_level_per_eV_per_atom": 0.94, "mean_states_per_eV_per_atom_in_ranges_from_the_fermi_level": {"−1.5 to 0 eV": 0.84, "−0.3 to 0 eV": 1.14, "0 to 0.3 eV": 0.73, "0 to 1.5 eV": 1.05}, "shares_at_the_fermi_level_percent": {"Sc 3d": 83, "Al 3p": 9, "the rest": 8}, "states_at_the_fermi_level_per_eV_per_atom_of_its_element": {"Sc 3d": 1.17, "Al 3p": 0.25}}, "structure": {"cell": {"a": 3.144, "c": 12.9}, "sites": [["Sc", "4e", 0, 0, 0.3468], ["Al", "2a", 0, 0, 0]], "relaxed_in": "r²SCAN", "starting_structure": "a calculated one from the Alexandria database"}, "ground_state": {"method": "r²SCAN", "program": "our DFT code", "energy_above_hull_meV_per_atom": 64, "magnetic_order": "none"}, "notes_on_the_results": {"notes": ["Within 1.5 eV of the Fermi level the density of states, per eV and atom and averaged over about 0.1 eV, is highest (1.51) at +1.25 eV. Within 1.5 eV of the Fermi level it is lowest (0.59) at −0.60 eV.", "The remaining notes are on the crystal's structure and ground state.", "Started from a learned potential's guess instead, DFT relaxes the crystal into another form, with space group I4/mmm and 21.29 Å³ per atom, which is 10 meV per atom lower.", "The crystal lies 64 meV per atom above another structure of this formula, one from the Materials Project in space group P6_3/mmc."]}, "run_times": {"this_property": ["Our DFT code, r²SCAN single point with density of states (3 atoms, 12×12×12 k-mesh, 21×21×21 k-mesh for the density of states): 10 s on 4 vCPUs (AMD EPYC)."]}}